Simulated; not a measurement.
{"formula": "Sc3Zr3FeTe2", "space_group": "P-62m", "property": "relaxed structure and formation energy", "method": {"name": "r²SCAN", "program": "dft", "known_error": "On magnetic metals in our tests, it missed measured formation enthalpies by 0.08 eV per atom and volumes by 2% on average. Its competing phases and elements may have used any of our builds. Put on one zero, their energies agreed within 0.13 meV per atom in nine of ten, but about one magnetic run in fifty ended in another state."}, "notes": ["A learned potential took the relaxation's first steps, and DFT finished it. No distortion of lower symmetry was looked for, except any that an order of spins or orbitals brings, so the crystal may be unstable against one.", "The values with spin–orbit coupling rest on a further run, with no atom moved and the spins started along c. All the others leave it out.", "The hull is built from a list of measured and predicted phases of these elements, in the same method. Most of those were relaxed by a learned potential and then loosely by DFT, which in a few left the potential's cell as it was.", "In our tests the cohesive energies of 22 transition metals missed by 0.4 eV per atom on average, and a compound carries its elements' errors in proportion.", "The states at the Fermi level are averaged over about 0.1 eV.", "Our list of phases has no other structure of this formula, so none was compared.", "r²SCAN can give a metal moments that are too large, or that the real one lacks, and can choose the wrong order."], "structure": {"cell": {"a": 7.753, "c": 3.677}, "sites": [["Sc", "3f", 0.2396, 0, 0], ["Zr", "3g", 0.598, 0, 0.5], ["Fe", "1b", 0, 0, 0.5], ["Te", "2c", "1/3", "2/3", 0]], "relaxed_in": "r²SCAN", "before_relaxation": {"source": "a calculated one from the Open Quantum Materials Database", "space_group": "P-62m", "cell": {"a": 7.729, "c": 3.661}, "sites": [["Sc", "3f", 0.2352, 0, 0], ["Zr", "3g", 0.6017, 0, 0.5], ["Fe", "1b", 0, 0, 0.5], ["Te", "2c", "1/3", "2/3", 0]]}}, "values": {"formation_energy_eV_per_atom": -0.548, "energy_above_hull_meV_per_atom": 95, "cohesive_energy_eV_per_atom": 4.81, "band_gap_eV": 0.0, "states_at_fermi_level_per_eV_per_atom": 0.72, "unenhanced_sommerfeld_coefficient_mJ_per_K2_per_mol_of_atoms": 1.69, "density_g_per_cm3": 6.24, "volume_Å3_per_atom": 21.27, "magnetic_order": "antiferromagnetic", "kind_of_order_is_decided_in_this_method": true, "net_moment_μB_per_formula_unit": 0.0, "formation_energy_with_spin_orbit_eV_per_atom": -0.543, "band_gap_with_spin_orbit_eV": 0.0, "states_at_fermi_level_with_spin_orbit_per_eV_per_atom": 0.72, "dimensions_of_bonding": 3, "is_polar": false, "nearest_neighbours_Å": {"Sc–Fe": 2.61, "Zr–Te": 2.99}, "neighbours": {"Sc": "2 Fe at 2.61 Å (89° apart), 2 Te at 3.01 Å, 4 Sc (2 at 3.22 and 2 at 3.68 Å) and 6 Zr (4 at 3.28 and 2 at 3.33 Å)", "Zr": "4 Te at 2.99 Å, 1 Fe at 3.12 Å, 6 Sc (4 at 3.28 and 2 at 3.33 Å) and 2 Zr at 3.68 Å", "Fe": "6 Sc at 2.61 Å and 3 Zr at 3.12 Å", "Te": "6 Zr at 2.99 Å and 3 Sc at 3.01 Å"}, "shortest_distances_of_other_pairs_Å": {"Fe–Fe": 3.68}, "lowest_mixture_of_other_formulas": [{"formula": "ScZr8", "space_group": "P6/mmm", "share_of_atoms": 0.328, "formation_energy_eV_per_atom": -0.02, "structure_is_by_analogy": true}, {"formula": "ScTe", "space_group": "P6_3/mmc", "share_of_atoms": 0.323, "formation_energy_eV_per_atom": -1.342, "structure_is_from": "the Materials Project"}, {"formula": "Sc2Te", "space_group": "Pnma", "share_of_atoms": 0.182, "formation_energy_eV_per_atom": -0.924, "structure_is_from": "the Materials Project"}, {"formula": "ScZr3Fe8", "space_group": "R3m", "share_of_atoms": 0.167, "formation_energy_eV_per_atom": -0.206, "structure_is_from": "Alexandria"}], "energy_above_that_mixture_meV_per_atom": 95}, "notes_on_the_results": {"notes": ["Through its 4 Te, Zr shares edges with 6 Zr, and corners with 8 Zr (Zr–Te–Zr 134°). That count leaves out Sc and Fe.", "The formation energy is relative to hcp Sc (ferromagnetic in r²SCAN, unlike the real metal; the moments lower that metal by about 40 meV per Sc atom), ω-Zr (lower in r²SCAN than its usual form), ferromagnetic bcc Fe and trigonal Te."]}, "run_times": {"relaxation_and_ground_state": ["The learned potential PET-OMat, first guess at the structure, which DFT may not use (9 atoms): 7 s on 4 vCPUs (AMD EPYC).", "r²SCAN single point, 10 runs (9 atoms): from 15 s (275 k-points, light settings) to 55 s (576 k-points, spin-polarised, light settings) on 4 vCPUs (Intel Xeon), summing to 6.1 min.", "r²SCAN single point, 12 runs (spin-polarised): from 12 s (18 atoms, 150 k-points, light settings) to 3.5 min (36 atoms, 144 k-points, light settings) on 16 vCPUs, summing to 14 min.", "r²SCAN relaxation, 3 runs (spin-polarised): from 19 s (9 atoms, 250 k-points, 6 steps) to 2.5 min (18 atoms, 245 k-points, 4 steps) on 16 vCPUs (Intel Xeon), summing to 4.3 min.", "r²SCAN single point with band energies (18 atoms, 240 k-points, bands at 128 k-points, spin-polarised): 78 s on 16 vCPUs (AMD EPYC).", "r²SCAN single point with density of states (18 atoms, 64 k-points, 512-point k-mesh for the density of states, spin-polarised): 80 s on 16 vCPUs (Intel Xeon).", "r²SCAN+SOC single point with density of states (18 atoms, 64 k-points, 512-point k-mesh for the density of states): 4.3 min on 16 vCPUs (Intel Xeon).", "Together these used 7.2 vCPU-hours."]}}